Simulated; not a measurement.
{"formula": "CaMnCoAs2", "space_group": "Cm", "property": "plasma frequency and Fermi velocity", "method": {"name": "r²SCAN", "program": "The DFT code and BoltzTraP2 26.3.1", "known_error": "In our tests on 28 metals, its plasma frequencies missed the measured ones by 13% in the median and were mostly too high, most of all in the magnets Fe and FeSn, at 1.7 and 2.6 times the measured."}, "notes": ["BoltzTraP2 interpolated the bands from 296 irreducible k-points. The sums over the Fermi surface are at 300 K, without spin–orbit coupling. The plasma frequency is Drude's, unscreened. All electrons are taken to have one mean free path λ, which isn't calculated. Correlations that make electrons heavier are left out.", "These are the figures of the magnetic order that is given, and can change much with that order.", "The remaining notes are on the crystal's structure and ground state.", "r²SCAN puts the magnetic metals Cr, Fe and Co too low in energy beside many of their compounds, so one that has been made can seem unstable, most of all where that element is among its competing phases.", "r²SCAN can give a metal moments that are too large, or that the real one lacks, and can choose the wrong order."], "values": {"plasma_frequency_eV": 1.99, "rms_fermi_velocity_1e5_m_per_s": 3.08, "resistivity_times_mean_free_path_1e-16_ohm_m2": 40.6, "lowest_plasma_frequency_eV": 1.22, "highest_plasma_frequency_eV": 2.66, "resistivity_times_mean_free_path_along_best_axis_1e-16_ohm_m2": 26.3, "resistivity_times_mean_free_path_along_worst_axis_1e-16_ohm_m2": 94.8}, "structure": {"cell": {"a": 13.043, "b": 3.945, "c": 3.905, "beta": 91.89}, "sites": [["Ca", "2a", 0, 0, 0], ["Mn", "2a", 0.2843, 0, 0.9746], ["Co", "2a", 0.7861, 0, 0.5021], ["As", "2a", 0.4052, 0, 0.4834], ["As", "2a", 0.6736, 0, 0.9953]], "relaxed_in": "r²SCAN", "starting_structure": "a calculated one from the Alexandria database"}, "ground_state": {"method": "r²SCAN", "program": "dft", "energy_above_hull_meV_per_atom": 85, "magnetic_order": "antiferromagnetic"}, "notes_on_the_results": {"notes": ["The plasma frequency is 2.66 eV along b, 1.81 at 2° from the normal to the ab plane and 1.22 at 2° from a, with a root mean square of 1.99. On their own k-mesh, these sums have 0.32 states per eV and atom at the Fermi level.", "The resistivity times λ is 26.3 × 10⁻¹⁶ Ω m² along b, 39.5 normal to the ab plane and 94.8 along a, with a harmonic mean of 40.6.", "The remaining notes are on the crystal's structure and ground state.", "The crystal's relaxation began in space group I-4m2 with 5 atoms in the primitive cell, and didn't keep that symmetry."]}, "run_times": {"this_property": ["r²SCAN single point with band energies, 3 runs (10 atoms, 525 k-points, spin-polarised): from 59 s (bands at 112 k-points) to 97 s (bands at 320 k-points) on 16 vCPUs (AMD EPYC), summing to 3.9 min.", "BoltzTraP2, band interpolation and Boltzmann transport, 2 runs (10 atoms, 6 bands): 2 s (112 irreducible k-points) and 4 s (296 irreducible k-points) on 4 vCPUs (AMD EPYC).", "Together these used 63 vCPU-minutes."]}}